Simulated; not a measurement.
{"formula": "LiScF4", "space_group": "I4_1/a", "property": "refractive index and optical absorption", "method": {"name": "r²SCAN by independent particles, moved to HSE06's gap, without excitons, local fields, phonons or spin–orbit coupling", "program": "dft", "known_error": "In our tests on 54 crystals with direct gaps over 1.2 eV, it missed the refractive index measured below the gap by 3% on average, while Abbe numbers were about a quarter too high, and absorption near the edge was often only half the measured."}, "notes": ["The onsets rest on HSE06's gap, which is too narrow in such halides, and leave out excitons, which lower a real edge and so take back part of that error. In our tests on five, that gap lay from 1.5 eV under the measured edge of absorption to 0.3 above it.", "Coordinates of k are in the reciprocal axes of the conventional cell.", "The remaining notes are on the crystal's structure and ground state.", "The measured crystal that matches it was made under high pressure, and may be only metastable at normal pressure.", "The gap of a halide in r²SCAN is typically 25 to 35% too narrow, by our tests."], "structure": {"origin_choice": 2, "cell": {"a": 4.971, "c": 10.05}, "sites": [["Li", "4a", 0, 0.25, 0.125], ["Sc", "4b", 0, 0.25, 0.625], ["F", "16f", 0.1761, 0.0379, 0.7949]], "relaxed_in": "r²SCAN", "starting_structure": "a measured one from the Crystallography Open Database"}, "values": {"refractive_index_at_long_wavelengths": 1.52, "electronic_permittivity": 2.32, "refractive_index_at_589_nm": 1.53, "refractive_index_at_589_nm_by_polarisation": {"across c": 1.53, "along c": 1.54}, "birefringence_at_long_wavelengths": 0.006, "birefringence_at_589_nm": 0.006, "abbe_number": 82, "onset_of_direct_absorption_at_1_per_μm_eV": 8.89, "onset_above_band_gap_eV": 0.04, "onset_of_direct_absorption_at_10_per_μm_eV": 8.99, "direct_absorption_at_589_nm_per_μm": 0, "efficiency_of_an_ideal_solar_cell_0.5_μm_thick_by_direct_absorption_percent": 0.0}, "ground_state": {"method": "r²SCAN", "program": "dft", "energy_above_hull_meV_per_atom": 0, "magnetic_order": "none"}, "notes_on_the_results": {"notes": ["Every transition is moved up by 1.87 eV, which makes the least direct gap 8.89 eV, as in HSE06. The band gap in HSE06 is 8.84 eV, and without phonons nothing is absorbed between the two.", "The transition across r²SCAN's least direct gap, at a point near k = (0.26, 0.1, 1), is weak: its Kane energy 2|p|²/m is 0.09 eV, as a mean over polarisations (0.12 across c and 0.03 along c). Several states lie at each end, and the Kane energy is summed over those at one end. The first transition at that point whose mean Kane energy is 1 eV or more lies 1.64 eV higher.", "The polarisations' onsets lie close together: their spread, from where one reaches 1 per μm to where all do, is 0.01 eV.", "Up to 16 eV, the mean ε₂, smoothed, has a peak of 4.3 at 10.8 eV."]}, "run_times": {"this_property": ["HSE06 single point with band energies (12 atoms, 4×4×4 k-mesh, bands at 5 k-points): 13 s on 16 vCPUs (AMD EPYC).", "r²SCAN single point with independent-particle optics, 2 runs (12 atoms, 128 k-points): 7 s (1 k-point for the optics, 34 empty bands) and 80 s (45 empty bands) on 4 vCPUs (AMD EPYC).", "Together these used 9.3 vCPU-minutes."]}}